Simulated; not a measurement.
{"material": "A stack of MoS₂, WS₂ and MoS₂, from the bottom, stacked as AbA CaC AbA", "series": ["A stack of MoS₂, WS₂ and MoS₂, from the bottom: the stacking changes"], "method": "Plane-wave PAW DFT in VASP, with static nuclei and a dipole correction, for a free-standing stack. It's relaxed in r²SCAN+rVV10 at 380 eV and 12×12 k-points, and again in each of rev-vdW-DF2, optB86b-vdW and LDA, on that method's own lattice. The layers are strained to one lattice, at which their tensions cancel, so there is no moiré. HSE06-D3(BJ) gives single points on the r²SCAN+rVV10 structures, at 350 eV and 9×9 k-points. Levels are generalised Kohn–Sham ones, on the mesh and the lines of symmetry, or for HSE06 on its mesh and at the main method's edges and valleys. Spin–orbit coupling is left out unless it's named, and starts with spin were tried in r²SCAN+rVV10. Each layer's type of structure is assumed, and it may never have been made in that form. The stacking is chosen, and keeps its threefold symmetry. It needn't be the lowest. The FFT grids are set by hand, so that compared runs share them, and VASP warns wherever one is under its accurate size.", "definitions": "A stacking's letters are its planes' sites from the bottom, with capitals for the anions and a space between layers. Two layers are parallel if the sites run the same way from the first plane of each to its second. The binding energy is against the layers alone on the same lattice, per area of one interface, and a spacing is between the facing planes of atoms. The potential's step is the electrostatic potential in the vacuum above less that below, and so is positive where the dipole points up. An electron's vacuum level is that much higher below than above. The polarisation is the dipole per area, which is ε₀ times the step. The moved electrons are those that cross the middle of a gap as the layers are put together.", "known_errors": ["Against measurements, r²SCAN+rVV10's mean absolute error, as a share of their mean, is 16% for the steps of BN's and four dichalcogenides' parallel stacks of 2 to 6 layers (chiefly Wang et al., arXiv:2108.07659, and Cao et al., arXiv:2407.20303; 14 values, mostly too low; 18% in changes between like cases, with 13 of 16 the right way; mark met); 0.3% for hexagonal layers' lattice constants, against their bulk crystals' (11 values, mostly too high; 2.2% in changes between like cases, with 53 of 53 the right way; mark met); 1.6% for the distances between layers' middles, against their bulk crystals' (13 values, mostly too high; 3.4% in changes between like cases, with 67 of 67 the right way; mark met). The marks are our own, and were set beforehand.", "r²SCAN+rVV10's steps are 10% off measured ones in bilayers and 20% in thicker stacks, for BN and dichalcogenides. It puts MoS₂'s above those of WS₂, MoSe₂ and WSe₂, where the one study of all four puts it lowest.", "The LDA has no long-range dispersion. Its binding energies in an early sample of bilayers differ from r²SCAN+rVV10's by 34% (144 cases, mostly below, and 50% at worst).", "Band edges and gaps weren't checked against measurements. These methods' gaps, HSE06's included, are usually under a free layer's quasiparticle gap."], "layers": [{"layer": "MoS₂", "structure": "trigonal prismatic (H)", "r²SCAN+rVV10": {"own_lattice_constant_A": 3.171, "strain_percent": 0.02, "size_of_its_own_step_V": 0.0}}, {"layer": "WS₂", "structure": "trigonal prismatic (H)", "r²SCAN+rVV10": {"own_lattice_constant_A": 3.173, "strain_percent": -0.04, "size_of_its_own_step_V": 0.0}}], "each_layer_against_the_one_below": ["parallel", "parallel"], "lattice_constant_A": {"r²SCAN+rVV10": 3.172, "rev-vdW-DF2": 3.166, "optB86b-vdW": 3.164, "LDA": 3.124}, "binding_energy_meV_per_A2": {"r²SCAN+rVV10": 21.93, "LDA": 12.39}, "spacings_from_the_bottom_A": {"r²SCAN+rVV10": [3.113, 3.113], "rev-vdW-DF2": [3.034, 3.034], "optB86b-vdW": [3.054, 3.054], "LDA": [2.916, 2.916]}, "potential's_step_mV": {"r²SCAN+rVV10": 0.0, "rev-vdW-DF2": 0.0, "optB86b-vdW": 0.0, "LDA": 0.0, "HSE06-D3(BJ)": 0.0}, "methods_agree_on_its_sign": "too small to tell", "polarisation_pC_per_m": {"r²SCAN+rVV10": 0.0, "rev-vdW-DF2": 0.0, "optB86b-vdW": 0.0, "LDA": 0.0, "HSE06-D3(BJ)": 0.0}, "electrons_moved_up_across_each_gap_1e12_per_cm2": {"r²SCAN+rVV10": [-2.74, 2.74]}, "gap_eV": {"r²SCAN+rVV10": 1.124, "rev-vdW-DF2": 1.112, "rev-vdW-DF2 with spin–orbit coupling": 1.04, "optB86b-vdW": 1.142, "LDA": 1.013, "HSE06": 1.5}, "valence_and_conduction_edges_against_the_vacuum_above_eV": {"r²SCAN+rVV10": [-5.515, -4.391], "rev-vdW-DF2": [-5.545, -4.432], "rev-vdW-DF2 with spin–orbit coupling": [-5.539, -4.499], "optB86b-vdW": [-5.514, -4.372], "LDA": [-5.472, -4.459], "HSE06": [-5.725, -4.225]}, "their_places": {"r²SCAN+rVV10": ["Γ, with 19%, 62% and 19% on the layers from the bottom", "K, with 50%, 0% and 50% on the layers from the bottom"], "rev-vdW-DF2 with spin–orbit coupling": ["Γ, with 19%, 62% and 19% on the layers from the bottom", "0.53 of the way from Γ to K, with 29%, 43% and 29% on the layers from the bottom"], "HSE06": ["Γ, with 18%, 64% and 18% on the layers from the bottom", "K, with 50%, 0% and 50% on the layers from the bottom"]}, "r²SCAN+rVV10_structure": {"cell_A": [[2.747, -1.586, 0.0], [2.747, 1.586, 0.0], [0.0, 0.0, 30.0]], "fractional_positions": {"S": "0.0000 0.0000 0.2402; 0.0000 0.0000 0.3440; 0.6667 0.6667 0.4478; 0.6667 0.6667 0.5522; 0.0000 0.0000 0.6560; 0.0000 0.0000 0.7598", "Mo": "0.3333 0.3333 0.2921; 0.3333 0.3333 0.7079", "W": "0.0000 0.0000 0.5000"}}, "run_times": ["r²SCAN+rVV10 relaxation in VASP, 8 runs (3 atoms): 49 to 117 s each on 8 vCPUs (AMD EPYC, Intel Xeon).", "r²SCAN+rVV10 relaxation in VASP, 5 runs (3 to 9 atoms): 91 to 298 s each on 16 vCPUs (AMD EPYC).", "r²SCAN+rVV10 single point and bands in VASP (9 atoms): 210 s on 16 vCPUs (Intel Xeon).", "rev-vdW-DF2 relaxation in VASP, 11 runs (3 to 9 atoms): 27 to 242 s each on 8 vCPUs (AMD EPYC, Intel Xeon).", "rev-vdW-DF2 single point and bands in VASP (9 atoms): 130 s on 16 vCPUs (AMD EPYC).", "rev-vdW-DF2 single point and bands with spin–orbit coupling in VASP (9 atoms): 327 s on 32 vCPUs (AMD EPYC).", "optB86b-vdW relaxation in VASP, 11 runs (3 to 9 atoms): 33 to 128 s each on 8 vCPUs (AMD EPYC, Intel Xeon).", "optB86b-vdW single point and bands in VASP (9 atoms): 71 s on 16 vCPUs (Intel Xeon).", "LDA relaxation in VASP, 11 runs (3 to 9 atoms): 14 to 232 s each on 8 vCPUs (AMD EPYC, Intel Xeon).", "LDA single point and bands in VASP (9 atoms): 100 s on 16 vCPUs (Intel Xeon).", "r²SCAN+rVV10 single points with spin in VASP (9 atoms): 563 s on 16 vCPUs (AMD EPYC).", "r²SCAN+rVV10 single points of the layers, together and alone, in VASP (9 atoms): 327 s on 16 vCPUs (AMD EPYC).", "HSE06-D3(BJ) single point in VASP (9 atoms): 2,150 s on 32 vCPUs (AMD EPYC)."]}